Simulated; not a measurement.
{"formula": "La5CoIn", "space_group": "P4/mmm", "property": "orbital make-up of the electronic states", "method": {"name": "r²SCAN, with Löwdin's projections of the states", "program": "our DFT code", "known_error": "In our tests on 61 crystals, our DFT code and VASP agreed within 0.05 eV on a centre and 1 point on a share nine times in ten, but another choice of orbitals often changes a share by 10 to 60% of itself, and typically moves a centre by 0.1 eV, or by 0.3 for an early metal's d and 0.7 for a metal's p."}, "notes": ["Our DFT code projects the states on free atoms' orbitals, made orthogonal by Löwdin's method, and our own script averages over energy, so counts and shares are approximate.", "A shell's centre is the mean energy of the middle 80% of its filled states, over all its element's atoms, and its marks are the means around their 10% and 90% points. Its count includes its share of the bonds, so a formally empty shell has one too.", "Energies are from the Fermi level, and states are counted down to −12 eV, or −17 for La 5d, In 5s and In 5p. A shell may have gaps between its marks, so its centre is a mean and needn't be a level. Weight in a distant band can pull a mark far out, and the centre too.", "Densities of states are of both spins, and are converged to about 5%, except beside narrow peaks and in dips. Those at the Fermi level are averaged over about 0.1 eV, so beside a steep edge they take in its tail.", "The rest of the states lies in shells that aren't named, such as most elements' outer s, or in no orbital, as between the atoms. Most metals' empty p shells aren't projected on, so their neighbours' counts and shares take in part of that weight.", "The d shell of La is wide enough to take in part of the neighbours' states, so its weight in the filled states and at the Fermi level can be too high.", "The f shell of La is empty in the free atom, so its count is mixed in from other states, and its weight in the filled states and at the Fermi level depends much on the projection.", "These states are calculated without spin–orbit coupling, which would split In 5p.", "The remaining notes are on the crystal's structure and ground state.", "r²SCAN puts the magnetic metals Cr, Fe and Co too low in energy beside many of their compounds, so one that has been made can seem unstable, most of all where that element is among its competing phases.", "r²SCAN can give a metal moments that are too large, or that the real one lacks, and can choose the wrong order."], "values": {"filled_shells": {"La 5d": {"electrons_per_atom": 2.3, "centre_eV": -1.32, "lower_mark_eV": -3.4, "upper_mark_eV": -0.2}, "La 4f": {"electrons_per_atom": 0.2, "centre_eV": -0.95, "lower_mark_eV": -2.4, "upper_mark_eV": -0.1}, "Co 3d": {"electrons_per_atom": 7.8, "centre_eV": -1.89, "lower_mark_eV": -2.7, "upper_mark_eV": -0.9}, "In 5s": {"electrons_per_atom": 1.2, "centre_eV": -5.27, "lower_mark_eV": -5.6, "upper_mark_eV": -4.6}, "In 5p": {"electrons_per_atom": 2.2, "centre_eV": -1.27, "lower_mark_eV": -2.1, "upper_mark_eV": -0.5}}, "states_at_the_fermi_level_per_eV_per_atom": 1.18, "mean_states_per_eV_per_atom_in_ranges_from_the_fermi_level": {"−1.5 to 0 eV": 1.3, "−0.3 to 0 eV": 0.93, "0 to 0.3 eV": 0.97, "0 to 1.5 eV": 1.32}, "shares_at_the_fermi_level_percent": {"La 5d": 72, "La 4f": 8, "Co 3d": 7, "In 5p": 4, "the rest": 9}, "states_at_the_fermi_level_per_eV_per_atom_of_its_element": {"La 5d": 1.19, "La 4f": 0.13, "Co 3d": 0.56, "In 5s": 0.027, "In 5p": 0.34}}, "structure": {"cell": {"a": 5.083, "c": 8.247}, "sites": [["La", "1a", 0, 0, 0], ["La", "4i", 0, 0.5, 0.307], ["Co", "1b", 0, 0, 0.5], ["In", "1c", 0.5, 0.5, 0]], "relaxed_in": "r²SCAN", "starting_structure": "a calculated one from the Alexandria database"}, "ground_state": {"method": "r²SCAN", "program": "our DFT code", "energy_above_hull_meV_per_atom": 64, "magnetic_order": "antiferromagnetic"}, "notes_on_the_results": {"notes": ["Within 1.5 eV of the Fermi level the density of states, per eV and atom and averaged over about 0.1 eV, is highest (2.27) at −1.35 eV. It stays above half of that from −1.63 to −0.83 eV, which reaches beyond those 1.5 eV. Within 1.5 eV of the Fermi level it is lowest (0.84) at −0.20 eV."]}, "run_times": {"this_property": ["Our DFT code, r²SCAN single point with density of states (14 atoms, 5×5×5 k-mesh, 648-point k-mesh for the density of states, spin-polarised): 54 s on 16 vCPUs (AMD EPYC)."]}}